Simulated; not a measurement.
{"formula": "InAlN2", "space_group": "I-42d", "property": "spin–orbit splittings at the band edges", "method": {"name": "r²SCAN with spin–orbit coupling", "program": "dft", "known_error": "In our tests on 11 semiconductors with no atom heavier than tellurium, r²SCAN's split-off energies were typically 5% under the measured ones (in Carrier and Wei, arXiv:cond-mat/0403409), while its gaps are usually too narrow, and its spin splittings have had only one test against measurement (Sakano et al., arXiv:1205.3005)."}, "notes": ["The bands, and so the gap, were made self-consistent with spin–orbit coupling, with no atom moved.", "The remaining notes are on the crystal's structure and ground state.", "The gap in r²SCAN is typically 20 to 30% too narrow, by our tests."], "structure": {"cell": {"a": 4.707, "c": 9.184}, "sites": [["In", "4a", 0, 0, 0], ["Al", "4b", 0, 0, 0.5], ["N", "8d", 0.2985, 0.25, 0.125]], "relaxed_in": "r²SCAN", "starting_structure": "a calculated one from the Alexandria database"}, "values": {"r²SCAN_gap_without_the_coupling_eV": 1.81, "r²SCAN_gap_with_the_coupling_eV": 1.81, "valence_top_at": "Γ", "conduction_bottom_at": "Γ", "valence_spin_splitting_meV": 0, "valence_spin_splitting_coefficient_α_eV_Å": "under 0.05", "conduction_spin_splitting_meV": 0, "conduction_spin_splitting_coefficient_α_eV_Å": "under 0.05"}, "measured": ["Measured on Al0.5In0.5N (alloy, wurtzite, P63mc): optical gap 2.56 eV (film, sputtered on sapphire, degenerate n-type 10^20-10^21 cm-3, Burstein-Moss shifted)."], "ground_state": {"method": "r²SCAN", "program": "dft", "energy_above_hull_meV_per_atom": 35, "magnetic_order": "none"}, "notes_on_the_results": {"notes": ["Without the coupling, the valence edge at Γ has three levels within 138 meV. With it, the second pair of levels there lies 131 meV lower than the first, and the third 146 meV lower. The closest fit to one threefold level has a split-off energy of 21 meV. That doesn't count as a value, since unrelated levels can fit so small an energy by chance.", "Without the coupling, the conduction edge isn't a threefold level that lies clear of the other bands, so it gets no split-off energy.", "Spins at the valence edge: the band's two branches lie within 1 meV of each other. Near Γ they have no splitting that is linear in k, or one with a coefficient under 0.05 eV Å.", "Spins at the conduction edge: the band's two branches lie within 1 meV of each other. Near Γ they have no splitting that is linear in k, or one with a coefficient under 0.05 eV Å.", "The remaining notes are on the crystal's structure and ground state.", "Another structure of this formula, one from the Materials Project in space group Pna2_1, lies 22 meV per atom below the crystal."]}, "run_times": {"this_property": ["r²SCAN+SOC single point with band energies (8 atoms, 5×5×5 k-mesh, with a search for the band edges over many further k-points): 8 s on 16 vCPUs (AMD EPYC)."]}}